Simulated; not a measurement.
{"material": "amorphous Fe₅₆B₁₆Si₁₆P₁₂", "nominal_atomic_percent": {"B": 16.0, "Fe": 56.0, "P": 12.0, "Si": 16.0}, "how_its_cells_were_made": "The learned potential PET-OMat-S 1.0 cooled 4 melts of about 100 atoms (starting temperature 2200 to 2400 K) at 60 to 67 K/ps, with its pressure corrected to DFT's, to 45% of their starting temperature, and then to 300 K in a few ps. VASP, in r²SCAN at one k-point, with collinear spin from a ferromagnetic start, then relaxed each glass's atoms and volume at 0 K. So fast a quench leaves more disorder than a real glass has, and the composition may really crystallise or unmix.", "cell": "Number 1 of 4. One cell's values scatter about the glass's.", "atoms_in_the_cell": {"B": 16, "Fe": 56, "P": 12, "Si": 16}, "structure": {"method": "A learned potential's quench, relaxed in r²SCAN by VASP.", "cubic_cell_side_angstrom": 10.244, "positions_angstrom": {"B": [[4.71, 6.68, 3.65], [7.96, 1.68, 2.92], [6.95, 7.82, 0.45], [0.3, 0.95, 7.57], [7.95, 0.34, 1.86], [4.16, 5.4, 0.65], [6.69, 7.84, 5.56], [7.52, 2.95, 4.11], [5.76, 6.48, 5.04], [2.57, 3.67, 3.78], [9.35, 9.57, 1.37], [6.37, 2.71, 2.75], [1.48, 2.41, 4.21], [7.79, 6.93, 1.72], [2.79, 9.52, 5.16], [7.31, 5.36, 2.22]], "Fe": [[7.9, 3.48, 6.0], [5.31, 7.28, 7.03], [8.21, 3.62, 2.25], [5.17, 7.0, 9.72], [3.8, 0.45, 9.4], [7.59, 6.79, 3.81], [0.23, 10.16, 9.6], [1.57, 0.99, 5.85], [7.87, 6.13, 6.08], [9.72, 1.42, 1.28], [2.77, 7.87, 3.63], [3.37, 3.32, 0.22], [0.11, 6.56, 4.51], [9.44, 5.76, 1.93], [8.58, 8.71, 5.12], [5.52, 2.27, 4.97], [7.67, 1.02, 4.99], [2.11, 1.73, 8.24], [9.65, 2.38, 4.18], [7.34, 1.95, 0.77], [3.95, 4.1, 5.14], [1.36, 3.67, 5.83], [1.25, 5.69, 7.25], [6.39, 9.68, 6.51], [8.56, 0.29, 7.55], [6.28, 0.93, 8.8], [3.24, 7.28, 1.19], [3.53, 5.17, 2.64], [3.36, 8.11, 8.65], [4.68, 8.43, 4.96], [9.02, 6.33, 8.33], [1.89, 2.51, 2.13], [3.41, 0.31, 1.81], [3.96, 0.04, 6.78], [3.12, 4.08, 7.66], [1.61, 4.94, 0.81], [9.26, 3.96, 9.72], [1.0, 7.71, 8.74], [7.47, 5.66, 0.07], [4.27, 2.7, 2.86], [0.69, 4.36, 3.41], [5.09, 4.73, 9.04], [7.95, 10.0, 10.14], [5.47, 9.34, 0.45], [5.77, 4.73, 6.5], [6.05, 0.7, 2.7], [7.15, 8.19, 8.69], [1.04, 9.12, 2.01], [5.68, 6.59, 1.81], [6.05, 4.7, 3.86], [9.43, 0.05, 3.35], [0.77, 8.96, 4.75], [9.06, 7.83, 0.32], [2.34, 7.73, 6.23], [7.31, 8.78, 2.22], [5.74, 4.11, 1.25]], "P": [[6.6, 9.41, 4.22], [1.88, 1.28, 0.23], [0.03, 6.09, 10.08], [9.7, 0.47, 5.69], [9.25, 8.68, 8.43], [6.86, 1.77, 6.91], [6.81, 5.98, 8.17], [3.38, 2.27, 6.29], [3.66, 5.88, 6.58], [5.21, 9.19, 8.38], [0.01, 3.58, 1.47], [9.5, 4.36, 7.42]], "Si": [[10.07, 7.48, 6.57], [2.28, 5.73, 4.67], [8.76, 4.78, 4.23], [1.22, 3.69, 8.94], [1.85, 0.49, 3.53], [8.98, 1.77, 9.16], [2.84, 5.87, 9.26], [6.9, 3.39, 9.34], [9.44, 7.95, 2.83], [4.28, 0.39, 4.13], [1.89, 9.67, 7.75], [5.12, 1.64, 0.73], [4.6, 2.49, 8.5], [4.86, 8.64, 2.6], [2.29, 9.15, 0.11], [1.3, 6.65, 2.37]]}}, "density": {"method": "The volume that VASP's r²SCAN gave after the learned potential's quench.", "known_error": "Against 31 measured amorphous metals it was 3% high on average, and its root-mean-square error in a change was 9%.", "g_per_cm3": 6.37}}